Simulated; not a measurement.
{"formula": "Ti3NiAl2C", "space_group": "Fd-3m", "property": "Bader charges", "method": {"name": "r²SCAN, with Bader's analysis of the density", "program": "our DFT code", "known_error": "In our tests on over 100 crystals, our DFT code's and VASP's mean charges of an element differed by 0.01 e in the median, and by about 0.3 e at most, in perchlorates, where our DFT code's match a calculation with all the electrons."}, "notes": ["A Bader charge is not an oxidation state: in a salt it's usually smaller, and in an alloy it also counts how the atoms share the space.", "Our own script averages the atoms' charges, and gives any maximum of the density on a bond between two like atoms of a non-metal or metalloid to those atoms.", "Electrons between the atoms, as in an electride, count as an atom's unless the density has a maximum there."], "values": {"mean_charges_e": {"Ti": 1.37, "Ni": -3.23, "Al": 0.66, "C": -2.2}, "mean_basin_volumes_Å3": {"Ti": 10.5, "Ni": 24.5, "Al": 11.4, "C": 14.1}}, "structure": {"origin_choice": 2, "cell": {"a": 11.41}, "sites": [["Ti", "48f", 0.4355, 0.125, 0.125], ["Ni", "16c", 0, 0, 0], ["Al", "32e", 0.2074, 0.2074, 0.2074], ["C", "16d", 0.5, 0.5, 0.5]], "relaxed_in": "r²SCAN", "starting_structure": "a calculated one from the Materials Project"}, "ground_state": {"method": "r²SCAN", "program": "our DFT code", "energy_above_hull_meV_per_atom": 0, "magnetic_order": "none"}, "run_times": {"this_property": ["Our DFT code, r²SCAN single point with Bader charges (28 atoms, 6×6×6 k-mesh): 58 s on 4 vCPUs (AMD EPYC)."]}}